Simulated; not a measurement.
{"step": "ScCp2Cl* → ScCpCl* + (Cp)*", "covered_by": "C2H5*, 11 in the cell, or 5.4 a nm²", "abbreviations": {"Cp": "cyclopentadienyl, C5H5"}, "face": "Al₃Sc(111)", "about": "Part of a network of reactions for the thermal atomic layer deposition of Al3Sc on itself. The slab was cut from the crystal at rev-vdW-DF2's lattice (a = 4.094 Å), and is 7.3 Å thick, with its lowest 50% of atoms held and Al and Sc outermost. In rev-vdW-DF2 it had the lowest surface energy of 9 endings of 5 low-index faces that aren't polar, each in its smallest cell, at chemical potentials midway between those of the film's equilibria with its two neighbouring solids. In rev-vdW-DF2's tests of this slab with Cl, CO and an adatom, a finer k-mesh than the energies' moved an energy of adsorption by up to 0.03 eV (2.3%), a wider cell (where the site was the same) by 0.04 eV (2.8%), and more held layers by 0.11 eV (7.6%), where the percentages are of those energies' mean size.", "method": "Plane-wave PAW DFT in our DFT code. rev-vdW-DF2 made the structures and vibrations, from starts that learned potentials proposed, and r²SCAN+rVV10, optB88-vdW and RPBE are single points on those structures. optB88-vdW is close kin to rev-vdW-DF2, so their agreement shows little. RPBE has no dispersion, so it binds large fragments too weakly, to the slab and to each other. A star marks what is adsorbed. Energies are electronic, with no zero-point energy unless they say so. PET-MAD ran with D3 dispersion. The slab is Al84Sc28, with its lowest 56 atoms held, in a cell of 2.03 nm² by 27.5 Å, with a dipole correction. Its k-mesh is 2×2 shifted for structures and 2×2 shifted for energies, which are extrapolated from a Gaussian smearing of 0.2 eV. Each energy had a search for lower electronic states. rev-vdW-DF2's also tested for a magnet, and the other methods have spin only where it found one. In a bond or a structure the slab's atoms are marked (s) and the layer's (l), and z is from the slab's highest atom under the layer alone. Atoms count as bonded within 1.22 times the sum of their covalent radii plus 0.1 Å, and hollows of different stacking aren't told apart. Wavenumbers are with the slab held still, so by the reduced mass the stretch of a bond to one of its atoms is too low, by up to about half where that atom is much the lighter. The layer is held still too, so the stretch of a heavy atom's bond to one of its light atoms can be several times too low. The layer's copies are spectators, and whatever the equation names is added to them. Every structure has that same count, which stay whole on the slab but are arranged anew, and its energy is taken against the layer alone, as its own search arranged it, which needn't be the lowest way. What is added can squeeze the spectators into the rest of a small cell, which can cost more than on a wide face at this coverage. Only a metal atom that is added, bare or in a complex, may bond to spectators, and not if one of its ligands is their like. Any other bond to one counts as another species, and so as another step. Whether such a layer would form, or last at a process's temperature, isn't tested here. Each reactant and product is at its lowest found, in a cell of its own with the whole layer. But ScCp2Cl* was sought by landing the free molecule, so a lower form may lie behind a barrier. A path may pass through such a form, and the values still count from the given one.", "the_layer_alone_in_rev-vdW-DF2": {"copies_by_their_bonds": {"C to 1 Al and 1 Sc; H to 1 Sc": 3, "C to 1 Al and 1 Sc; C to 1 Sc; H to 1 Sc": 3, "C to 1 Al and 1 Sc": 3, "C to 1 Al": 2}}, "search": "The learned potential PET-MAD began 32 scans, tried tops in 160 further arrangements of the spectators, and refined the lowest. DFT tried 2 of its lowest paths, and a lower one may exist. Moves between sites, of the spectators too, are taken to be faster than the step.", "known_errors": ["Against 15 barriers of small molecules on Ru, Rh, Ir and NiAl, derived from measurements (three are those of functionals that match molecular beams, one of them RPBE), the mean absolute error was 0.41 eV (46% of the mean size) in rev-vdW-DF2, 0.50 (55%) in r²SCAN+rVV10, 0.35 (39%) in optB88-vdW and 0.16 (18%) in RPBE. On average rev-vdW-DF2 put the 7 from the gas 0.56 eV (77%) too low, the 5 splittings on the surface 0.29 eV (31%) too low and the 3 recombinations 0.28 eV (22%) too high. In rev-vdW-DF2, 29 differences between them of over 0.2 eV (0.87 on average) were 58% off, and 86% had the right sign. So rev-vdW-DF2 missed our pass mark (0.2 eV and 25%, with differences under 50% off and 85% right in sign). RPBE met it. Trends between faces are barely tested. No measured case had a halogen, a precursor or a large ligand, or was on Mo or a silicide.", "In all 26 whole reactions that were checked against tabulated enthalpies (of metal halides, carbonyls and RuO₄), all four methods put the way from the gaseous precursor to the film too far uphill, by a mean 1.6 to 1.9 eV a molecule (47% to 57% of the mean size). Their spread doesn't show this error, and how it's shared among the steps is unknown.", "That check is of clean faces. Among spectators only two values were checked, water's binding among O on Ru and CO's barrier to burning among O on Rh (with 0.44 of a layer, against the measured 0.5), and the mean absolute error was 0.18 eV (20% of the mean size) in rev-vdW-DF2, 0.33 (37%) in r²SCAN+rVV10, 0.18 (21%) in optB88-vdW and 0.27 (30%) in RPBE. These are too few for a pass.", "A lower arrangement may exist. A fragment that is no step's reactant has seldom had such a start.", "Of 161 random states and tops on covered faces, a search twice as long from another seed found one lower by over 0.1 eV for 29 (18%), by 1.12 eV at most, and only a higher one for 25. It found one for 1 of the 2 that had none.", "In 14 random cases with no spin in the narrower cells, VASP's r²SCAN+rVV10 gave the saddles' heights over their two ends within 0.008 eV of this program's on average (1.0% of their mean size), and 0.04 eV at worst."], "outcome": "The top is a saddle that was converged on DFT's forces, with a negative curvature along its mode. DFT relaxations from its two sides gave the structures before and after it. Those could stop at 0.05 eV/Å, so either may be a shelf and no true minimum.", "top_above_the_reactants_eV": {"covered": {"rev-vdW-DF2": 2.83, "r²SCAN+rVV10": 2.97, "optB88-vdW": 2.78, "RPBE": 3.7, "range": "0.92 eV, 30% of their mean size (0.19 eV without RPBE)"}, "clean": {"rev-vdW-DF2": 0.22, "r²SCAN+rVV10": 0.26, "optB88-vdW": 0.25, "RPBE": 0.65}}, "top_above_the_free_molecule_eV": {"covered": {"rev-vdW-DF2": 2.12, "r²SCAN+rVV10": 2.2, "optB88-vdW": 1.86, "RPBE": 4.18, "range": "2.32 eV, 90% of their mean size (0.34 eV without RPBE)", "signs": "agree"}, "clean": {"rev-vdW-DF2": -1.17, "r²SCAN+rVV10": -1.15, "optB88-vdW": -1.26, "RPBE": 0.49}}, "rise_of_the_top_from_the_clean_face_eV": {"rev-vdW-DF2": 3.29, "r²SCAN+rVV10": 3.35, "optB88-vdW": 3.12, "RPBE": 3.7, "range": "0.58 eV, 17% of their mean size (0.23 eV without RPBE)", "signs": "agree"}, "rates": {"about": "By transition-state theory, at kT/h over the highest in free energy of the top and the two sides, with no tunnelling, diffusion or count of equivalent paths. Where two fragments meet, a constant is per site, and is to be multiplied by both coverages. The adsorbate's atoms vibrate harmonically on a rigid slab, with imaginary modes and those under 50 cm⁻¹ raised to that, which understates the entropy of what is loosely bound. They leave out the layer's own vibrations and the entropy of its arrangements. The products apart have no energy here, so no rise to them is counted.", "°C": [200, 300, 400], "forward": {"rev-vdW-DF2_zero_point_change_to_the_top_eV": -0.1, "rev-vdW-DF2_prefactor_over_the_top_at_300_°C_per_s": "3.2e+12", "log10_rate_constant_per_s": {"rev-vdW-DF2": [-16.6, -11.4, -7.8], "r²SCAN+rVV10": [-18.1, -12.7, -8.9], "optB88-vdW": [-16.1, -11.1, -7.5], "RPBE": [-25.9, -19.2, -14.4], "range": [9.8, 8.1, 6.9], "range_without_RPBE": [2.0, 1.6, 1.4]}}, "from_the_gas": {"about": "Of an ideal gas that is trapped at every collision, and then either leaves or takes this step, on 15 sites a nm². It assumes a free way to where the path begins, which may be a ready hole in the layer, so the real chance may be orders of magnitude lower.", "collisions_per_site_and_s_at_10_Pa": [5600.0, 5100.0, 4700.0], "log10_chance_per_collision_if_the_way_in_is_free": {"rev-vdW-DF2": [-27.6, -23.6, -20.7], "r²SCAN+rVV10": [-28.5, -24.3, -21.3], "optB88-vdW": [-24.9, -21.3, -18.8], "RPBE": [-49.6, -41.8, -36.2], "range": [24.7, 20.5, 17.4], "range_without_RPBE": [3.6, 3.0, 2.5]}}}, "in_rev-vdW-DF2": {"apart": {"ScCp2Cl*": "it lies clear of the slab"}, "along_the_path": {"before": {"eV_against_the_top_on_the_structures_mesh": -2.47, "parting_Sc1–C16_Å": 2.5, "bonded": "Cl to 1 Sc; Sc to a spectator's C (×2); Sc to a spectator's H"}, "top": {"eV_against_the_top_on_the_structures_mesh": 0.0, "parting_Sc1–C16_Å": 3.64, "bonded": "Sc to 1 Al and 1 Sc; Cl to 1 Sc; Sc to a spectator's C; Sc to a spectator's H (×2)"}, "after": {"eV_against_the_top_on_the_structures_mesh": -0.06, "parting_Sc1–C16_Å": 4.44, "bonded": "Sc to 1 Al and 1 Sc; Cl to 1 Sc; Sc to a spectator's C; Sc to a spectator's H (×2)"}}, "at_the_top": {"bonds_to_the_slab_Å": {"Sc1–Al(s)": [3.26], "Sc1–Sc(s)": [3.55], "Cl22–Sc(s)": [2.56]}, "own_bonds_Å": {"Sc1–C2": 2.44, "Sc1–C4": 2.44, "C2–C4": 1.42, "Sc1–C6": 2.45, "C4–C6": 1.42, "Sc1–C8": 2.45, "C6–C8": 1.42, "Sc1–C10": 2.44, "C2–C10": 1.42, "C8–C10": 1.42, "C12–C14": 1.4, "C14–C16": 1.43, "C16–C18": 1.42, "C12–C20": 1.43, "C18–C20": 1.41, "Sc1–Cl22": 2.4}, "bader_charge_e": -0.12, "bader_charges_e": {"Sc1": 1.63, "C2": -0.17, "C4": -0.15, "C6": -0.14, "C8": -0.17, "C10": -0.18, "C12": -0.08, "C14": -0.09, "C16": -0.12, "C18": -0.09, "C20": -0.08, "Cl22": -0.73}, "work_function_eV": {"the_layer_alone": 3.36, "with_it": 4.26}, "wavenumbers_cm-1": "57i 50 53 62 77 80 84 110 116 125 135 162 176 200 260 288 321 380 579 587 599 603 674 681 696 709 717 750 786 801 814 827 834 838 867 904 944 963 989 1004 1012 1014 1052 1057 1123 1124 1209 1227 1245 1246 1349 1362 1406 1421 1425 1435 3088 3097 3101 3112 3117 3118 3132 3147 3165 3188", "to_the_nearest_spectators_Å": ["Sc1–C(l) 2.45", "Sc1–H(l) 2.04", "Sc1–H(l) 2.11", "H17–H(l) 2.05", "H17–H(l) 2.17", "H9–H(l) 2.29"], "structure_Å": "Sc1 0.00 0.00 2.71; C2 0.00 1.61 4.55; H3 -0.72 2.43 4.55; C4 -0.19 0.33 5.13; H5 -1.08 -0.04 5.63; C6 1.00 -0.42 4.91; H7 1.15 -1.45 5.22; C8 1.91 0.39 4.19; H9 2.91 0.10 3.87; C10 1.30 1.65 3.96; H11 1.75 2.50 3.47; C12 -1.44 -2.60 6.44; H13 -0.76 -3.00 7.19; C14 -1.37 -2.81 5.05; H15 -0.64 -3.43 4.53; C16 -2.44 -2.09 4.44; H17 -2.73 -2.17 3.40; C18 -3.18 -1.45 5.47; H19 -4.09 -0.86 5.34; C20 -2.56 -1.75 6.70; H21 -2.89 -1.42 7.68; Cl22 -0.01 -2.29 2.00; Sc(s) -0.11 -1.58 -0.46; Al(s) 0.45 1.24 -0.27; C(l) -2.31 0.67 2.22; H(l) -2.01 -0.34 2.64; H(l) -1.48 1.43 2.25; H(l) -2.90 -3.66 1.99; H(l) -4.01 -1.39 1.82; H(l) 3.31 -1.54 2.33"}}, "notes": ["ScCp2Cl* is bound differently on the clean face (Cl to 1 Sc), so the two faces' values are of unlike states.", "The two faces' tops are bound in unlike ways, so their difference includes a change of path.", "In RPBE the reactant lies above the free molecule at this structure, so barriers and rates from that state mean little there."], "run_times": ["a search for a fragment's layers with the learned potential PET-MAD (287 atoms): 15,660 s on 16 vCPUs (Intel Xeon).", "anneals by molecular dynamics, and relaxations with a learned potential, and not DFT (189 atoms): 122 s on one shared H100.", "relaxations with a learned potential, and not DFT (189 atoms): 2 s on one shared H100.", "rev-vdW-DF2 relaxation of a slab in our DFT code, 5 runs (189 atoms): 220 to 688 s each on 16 vCPUs (AMD EPYC, Intel Xeon).", "rev-vdW-DF2 single point on a slab in our DFT code, with a search for lower electronic states, 4 runs (189 to 211 atoms): 50 to 450 s each on 16 vCPUs (AMD EPYC, Intel Xeon).", "a search for a fragment's poses with the learned potential PET-MAD (134 atoms): 1,449 s on 16 vCPUs (Intel Xeon).", "a search for a step's saddles with the learned potential PET-MAD, 2 runs (134 to 211 atoms): 4,184 to 5,790 s each on 16 vCPUs (AMD EPYC, Intel Xeon).", "a search for a fragment's poses among spectators with the learned potential PET-MAD (211 atoms): 1,272 s on 16 vCPUs (AMD EPYC).", "rev-vdW-DF2 search for a saddle and its ends in our DFT code, with the learned potential PET-MAD choosing the steps (211 atoms): 1,505 s on 16 vCPUs (AMD EPYC).", "r²SCAN+rVV10 single point on a slab in our DFT code, with a search for lower electronic states, 2 runs (189 to 211 atoms): 170 to 384 s each on 16 vCPUs (AMD EPYC, Intel Xeon).", "optB88-vdW single point on a slab in our DFT code, with a search for lower electronic states, 2 runs (189 to 211 atoms): 95 to 143 s each on 16 vCPUs (Intel Xeon).", "RPBE single point on a slab in our DFT code, with a search for lower electronic states, 2 runs (189 to 211 atoms): 42 to 64 s each on 16 vCPUs (AMD EPYC, Intel Xeon).", "rev-vdW-DF2 force constants of an adsorbate by finite differences in our DFT code, 4 runs (211 atoms): 750 to 1,204 s each on 16 vCPUs (AMD EPYC, Intel Xeon)."]}